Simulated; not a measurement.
{"material": "amorphous SiO₂/largely crystalline HfO₂ with an oxide layer of Al, at 10.9×10¹⁴ cations/cm²", "family": "thinner and thicker dipole layers between amorphous silica and largely crystalline hafnia", "design": {"dopant": "Al", "codopant": null, "share": 50, "cations": 12}, "added_cations_1e14_per_cm2": {"Al": 10.88}, "method": "Learned potentials made this structure. NEP89 quenched the two films, and PET-MAD relaxed them, and then, with every mass set to 25 u, melted the middle of the stack at 5000 K, held it at 3200 K for 4.5 ps, cooled it to 1400 K in 9 ps and then to 100 K, and relaxed it. r²SCAN at 500 eV (PAW, Γ point, dipole correction) then relaxed it for up to 12 steps, towards 0.12 eV/Å. Atoms tagged 0 stayed where the potentials put them, and those tagged 2 moved as one body. The undoped stacks' and crystalline oxides' values were calculated beforehand in the DFT code, with the same PAW files. A threshold shift is the vacuum step of a blank, which is the same stack with a layer of HfO₂, less this stack's. The blank's layer has as many cations as this one. What HSE06 adds to the blank is taken from a blank with eight. No cell was tested for whether bonds still join the silica to the hafnia.", "check_against_measurements": "At this dose the method failed its check. With La, Al and Y, mean shifts from the blank were 0.37 V off, where predicting no shift gives 0.29, though the three came out in the measured order. From the stack with no layer, which wasn't the check's zero, they were 0.20 V off. The measured values were interpolated or scaled from other doses, and the other elements and quantities are unchecked at this one. Measured with Al alone, in other stacks: +40 mV for each 10¹⁴/cm² (Suarez-Segovia et al., IEEE Electron Device Letters), and +0.12 V for 0.56 nm of its oxide (Zheng et al., IEEE Transactions on Electron Devices, 2022).", "limits": "There is no silicon channel, gate metal or fixed charge, and the layer was put at the interface by hand. The potentials have no explicit long-range electrostatics. PET-MAD's energies favour large dipoles more than r²SCAN's do, so it probably exaggerates differences between layers. The slab's free faces can set its gap. The melt's height is fixed by an assumed volume for each oxide, which the added thickness mostly repeats.", "note": "This is one small glass. Its step scatters from glass to glass by 0.6 to 1.2 V, depending on the layer, so only the mean of many is a prediction. A state's shares are as the DFT code divides it among the atoms, and another division would give other shares.", "zero_of_the_shifts": "The blank only adds HfO₂ to HfO₂, which should shift nothing, yet its vacuum step lies 0.41 ± 0.05 V from that of the stack with no layer, for an unknown cause. So the zero of these shifts is unsure by about that much, and those from the blank were mostly more negative than the measured ones.", "threshold_shift_of_all_cells_V": {"mean": 0.295, "standard_error": 0.088, "cells": 125, "mean_from_the_stack_with_no_layer": 0.718}, "r2SCAN": {"vacuum_step_hafnia_less_silica_eV": -2.491, "slab_gap_eV": 3.452, "highest_filled_state_shares": {"O": 0.95, "Si": 0.03, "Hf": 0.0, "Al": 0.02}, "lowest_empty_state_shares": {"O": 0.39, "Si": 0.0, "Hf": 0.6, "Al": 0.01}, "threshold_shift_V": 1.24, "largest_force_left_eV_per_angstrom": 0.695, "dopants": {"Al": {"effective_coordination_number": 4.08, "oxygen_bond_angstrom": 1.79, "share_of_its_oxygens_on_Si": 0.53, "share_of_its_oxygens_on_Hf": 0.39}}, "Si_O_Si_bridges": 38, "oxygens_on_one_Si": 20, "O_O_bonds": 0}, "structure_from_the_learned_potentials": {"cell_angstrom": [10.5, 10.5, 29.0], "elements": "O O O O Si O O Si Si Si O O Si O O O O Si Si O O O O O Si Si O Si O O O O O Si Si Si O Si Si Si Si O O O O O O Si O O O O O O O O O O Si Si Si O O Si O O Si O O O Si O O O Hf O O Hf O O O Hf O O Hf O Hf Hf O O O O Hf Hf Hf O O O Hf Hf O O O O O O O Hf Hf Hf Hf O O Hf Hf O O O O Hf O O Hf Hf O Hf O Hf O O O Hf O O O O O O Hf O O O O O O Al Al O O O Al O O Al O Al Al O Al Al O O O O O O O O Al O Al O Al Al", "tags": "010010111110011101101110100110101000000001110010011010100001000001101110212112121222212221121112211222222211111112221111121121121212121222221211111111111111111111111111111111", "positions_angstrom": [[6.782, 2.084, 7.257], [8.875, 8.146, 10.591], [2.41, 1.189, 8.054], [6.141, 0.869, 5.017], [1.57, 7.009, 11.53], [6.708, 7.78, 6.285], [5.178, 8.803, 10.788], [1.684, 2.949, 10.639], [0.002, 5.128, 9.521], [10.049, 1.322, 14.493], [0.585, 5.425, 14.642], [4.824, 8.987, 5.138], [7.979, 6.825, 6.703], [5.395, 4.226, 9.97], [4.399, 6.444, 9.375], [0.986, 6.158, 10.295], [10.348, 5.186, 7.939], [2.515, 0.452, 9.492], [8.326, 7.014, 9.589], [9.706, 1.882, 7.659], [1.563, 1.334, 10.463], [9.197, 6.664, 12.795], [9.026, 5.594, 9.944], [5.014, 4.557, 7.454], [7.436, 3.765, 12.901], [10.426, 5.354, 6.323], [1.465, 5.712, 5.871], [0.629, 6.804, 15.601], [2.116, 9.427, 9.106], [2.702, 5.34, 8.149], [0.474, 3.634, 9.83], [10.083, 3.88, 5.767], [1.505, 3.344, 12.17], [9.359, 0.531, 8.493], [7.016, 2.098, 5.644], [4.957, 0.007, 5.745], [5.346, 5.989, 5.195], [6.513, 0.741, 8.114], [1.21, 9.049, 7.777], [5.143, 7.518, 5.805], [9.977, 2.309, 6.113], [6.776, 6.616, 9.896], [8.821, 9.233, 13.021], [2.149, 6.029, 12.69], [9.336, 6.486, 5.828], [7.905, 10.429, 8.132], [3.988, 0.631, 10.151], [2.366, 6.455, 7.022], [0.948, 1.643, 5.778], [4.633, 2.041, 12.109], [6.264, 1.405, 9.645], [7.331, 5.355, 6.893], [0.592, 8.203, 12.031], [8.602, 1.874, 5.304], [3.198, 3.395, 9.883], [1.222, 7.476, 7.567], [6.362, 3.542, 5.244], [3.753, 7.246, 6.668], [2.174, 0.802, 6.458], [4.361, 7.47, 10.642], [5.979, 4.816, 6.173], [10.334, 9.829, 8.052], [5.356, 10.391, 7.343], [4.13, 4.898, 8.77], [1.809, 9.721, 6.43], [2.865, 7.803, 11.045], [6.127, 5.463, 10.836], [3.577, 0.885, 5.637], [9.104, 0.854, 10.06], [4.885, 6.224, 11.763], [9.443, 8.1, 12.136], [8.545, 7.534, 8.023], [7.734, 5.537, 22.157], [6.107, 6.637, 20.189], [2.482, 6.656, 22.453], [2.107, 6.852, 19.943], [0.315, 4.677, 19.038], [9.484, 1.405, 22.454], [0.946, 9.457, 18.03], [7.732, 8.063, 21.964], [0.48, 2.782, 14.782], [4.232, 4.073, 23.553], [4.224, 2.816, 21.97], [5.982, 8.029, 23.916], [2.482, 1.408, 22.454], [5.527, 3.72, 18.816], [5.984, 6.655, 22.448], [4.231, 9.322, 23.551], [2.485, 5.222, 23.983], [3.902, 1.368, 18.057], [2.854, 9.372, 19.728], [0.729, 8.063, 21.967], [7.977, 8.346, 19.758], [2.158, 9.755, 14.18], [4.182, 2.475, 19.766], [5.985, 5.221, 23.977], [0.73, 2.814, 21.972], [6.189, 9.146, 19.835], [9.538, 0.199, 17.945], [5.983, 1.405, 22.453], [9.483, 2.778, 23.925], [2.48, 8.03, 23.922], [5.982, 10.469, 23.98], [2.483, 10.471, 23.981], [4.232, 0.29, 22.161], [7.732, 2.813, 21.969], [7.965, 4.416, 19.293], [2.885, 10.078, 17.616], [7.616, 2.498, 19.758], [0.862, 2.825, 19.879], [4.514, 8.111, 19.651], [4.482, 8.774, 17.767], [3.376, 4.21, 13.876], [0.732, 9.318, 23.552], [7.733, 9.318, 23.55], [9.483, 10.468, 23.981], [1.276, 6.493, 17.033], [8.379, 9.024, 17.588], [9.586, 9.558, 19.859], [2.308, 5.418, 18.41], [9.58, 6.902, 20.349], [7.733, 0.288, 22.163], [5.142, 8.272, 15.684], [6.196, 5.571, 18.509], [9.482, 8.026, 23.919], [0.999, 8.572, 19.894], [2.397, 1.55, 20.37], [7.734, 4.071, 23.55], [5.92, 1.596, 20.382], [9.481, 5.22, 23.979], [2.16, 0.983, 16.211], [0.733, 4.07, 23.556], [4.226, 6.2, 18.432], [5.981, 2.781, 23.921], [4.451, 2.003, 15.163], [0.733, 0.287, 22.162], [0.734, 5.535, 22.163], [2.481, 2.78, 23.926], [9.484, 6.654, 22.45], [4.224, 8.065, 21.967], [9.504, 1.968, 20.38], [4.231, 5.539, 22.162], [7.99, 1.339, 18.255], [10.04, 0.959, 16.119], [6.608, 0.146, 12.108], [9.315, 5.538, 19.257], [7.532, 10.217, 13.606], [0.654, 0.429, 13.739], [6.429, 6.894, 16.691], [2.719, 3.943, 19.698], [3.483, 2.215, 16.504], [7.767, 2.612, 11.854], [8.629, 4.164, 13.923], [4.715, 2.391, 10.402], [3.414, 9.412, 15.737], [7.622, 1.172, 10.959], [4.813, 10.35, 11.691], [8.53, 1.142, 14.056], [3.825, 5.856, 13.302], [8.114, 7.492, 16.768], [6.085, 3.739, 13.752], [8.227, 6.629, 18.333], [0.448, 1.854, 18.201], [2.288, 3.526, 16.928], [3.57, 9.944, 12.892], [4.37, 6.985, 14.477], [7.19, 5.043, 11.899], [9.38, 6.801, 15.684], [0.93, 2.256, 16.512], [1.158, 8.102, 14.868], [9.34, 5.672, 14.139], [6.531, 9.307, 14.792], [1.555, 4.104, 13.719], [4.622, 2.856, 13.693]]}, "structure_after_r2SCAN": {"cell_angstrom": [10.5, 10.5, 29.0], "elements": "O O O O Si O O Si Si Si O O Si O O O O Si Si O O O O O Si Si O Si O O O O O Si Si Si O Si Si Si Si O O O O O O Si O O O O O O O O O O Si Si Si O O Si O O Si O O O Si O O O Hf O O Hf O O O Hf O O Hf O Hf Hf O O O O Hf Hf Hf O O O Hf Hf O O O O O O O Hf Hf Hf Hf O O Hf Hf O O O O Hf O O Hf Hf O Hf O Hf O O O Hf O O O O O O Hf O O O O O O Al Al O O O Al O O Al O Al Al O Al Al O O O O O O O O Al O Al O Al Al", "tags": "010010111110011101101110100110101000000001110010011010100001000001101110212112121222212221121112211222222211111112221111121121121212121222221211111111111111111111111111111111", "positions_angstrom": [[6.782, 2.084, 7.257], [9.146, 8.062, 10.576], [2.41, 1.189, 8.054], [6.141, 0.869, 5.017], [1.882, 6.838, 11.516], [6.708, 7.78, 6.285], [5.357, 8.8, 10.609], [1.734, 2.885, 10.536], [0.117, 5.083, 9.499], [10.324, 0.902, 14.383], [0.823, 5.053, 14.478], [4.824, 8.987, 5.138], [7.979, 6.825, 6.703], [5.464, 4.185, 9.947], [4.525, 6.414, 9.294], [1.162, 6.022, 10.319], [10.348, 5.186, 7.939], [2.576, 0.398, 9.451], [8.473, 6.991, 9.566], [9.706, 1.882, 7.659], [1.65, 1.267, 10.453], [9.593, 6.344, 12.591], [9.159, 5.572, 9.937], [5.014, 4.557, 7.454], [7.398, 3.87, 12.799], [10.426, 5.354, 6.323], [1.465, 5.712, 5.871], [0.984, 6.43, 15.437], [2.14, 9.392, 9.089], [2.702, 5.34, 8.149], [0.547, 3.55, 9.694], [10.083, 3.88, 5.767], [1.478, 3.284, 12.048], [9.359, 0.531, 8.493], [7.016, 2.098, 5.644], [4.957, 0.007, 5.745], [5.346, 5.989, 5.195], [6.513, 0.741, 8.114], [1.21, 9.049, 7.777], [5.143, 7.518, 5.805], [9.977, 2.309, 6.113], [6.912, 6.612, 9.806], [9.046, 8.857, 13.085], [2.622, 5.881, 12.581], [9.336, 6.486, 5.828], [7.905, 10.429, 8.132], [4.07, 0.589, 10.034], [2.366, 6.455, 7.022], [0.948, 1.643, 5.778], [4.845, 1.846, 11.978], [6.332, 1.397, 9.654], [7.331, 5.355, 6.893], [0.906, 8.022, 12.106], [8.602, 1.874, 5.304], [3.264, 3.366, 9.844], [1.222, 7.476, 7.567], [6.362, 3.542, 5.244], [3.753, 7.246, 6.668], [2.174, 0.802, 6.458], [4.553, 7.449, 10.554], [5.979, 4.816, 6.173], [10.334, 9.829, 8.052], [5.356, 10.391, 7.343], [4.13, 4.898, 8.77], [1.809, 9.721, 6.43], [3.046, 7.761, 10.917], [6.273, 5.437, 10.702], [3.577, 0.885, 5.637], [9.155, 0.889, 10.062], [5.127, 6.23, 11.66], [9.755, 7.864, 12.098], [8.545, 7.534, 8.023], [8.392, 4.842, 21.717], [6.705, 5.978, 19.785], [3.14, 5.962, 22.014], [2.849, 6.186, 19.627], [0.929, 4.021, 18.63], [10.142, 0.71, 22.015], [1.444, 8.925, 17.71], [8.39, 7.369, 21.525], [0.71, 2.41, 14.664], [4.89, 3.378, 23.114], [4.882, 2.121, 21.531], [6.641, 7.334, 23.477], [3.14, 0.713, 22.015], [6.238, 3.137, 18.519], [6.642, 5.96, 22.009], [4.89, 8.627, 23.112], [3.143, 4.528, 23.544], [4.438, 0.902, 17.637], [3.334, 8.718, 19.423], [1.388, 7.368, 21.528], [8.512, 7.76, 19.41], [2.435, 9.447, 14.013], [4.845, 1.898, 19.369], [6.644, 4.526, 23.538], [1.389, 2.119, 21.533], [6.709, 8.471, 19.503], [10.146, -0.219, 17.94], [6.642, 0.711, 22.014], [10.142, 2.083, 23.486], [3.138, 7.335, 23.483], [6.641, 9.775, 23.54], [3.142, 9.777, 23.542], [4.89, -0.404, 21.722], [8.39, 2.118, 21.53], [8.63, 3.868, 18.759], [3.351, 9.628, 17.385], [8.154, 1.991, 19.298], [1.567, 2.248, 19.49], [4.997, 7.433, 19.278], [4.928, 8.32, 17.508], [3.463, 3.799, 13.804], [1.391, 8.624, 23.113], [8.392, 8.623, 23.111], [10.142, 9.773, 23.542], [1.587, 6.023, 16.892], [8.902, 8.63, 17.452], [10.191, 8.914, 19.656], [2.91, 4.811, 17.96], [10.274, 6.24, 19.898], [8.392, -0.406, 21.724], [5.49, 7.852, 15.503], [6.844, 5.023, 18.066], [10.14, 7.332, 23.48], [1.526, 7.826, 19.452], [3.081, 0.933, 19.958], [8.393, 3.377, 23.11], [6.552, 0.952, 19.952], [10.14, 4.526, 23.54], [2.707, 0.599, 15.655], [1.392, 3.375, 23.117], [4.822, 5.58, 17.979], [6.64, 2.086, 23.482], [5.178, 1.885, 14.96], [1.392, -0.408, 21.722], [1.393, 4.841, 21.724], [3.14, 2.085, 23.487], [10.143, 5.96, 22.011], [4.882, 7.371, 21.528], [10.142, 1.199, 19.804], [4.89, 4.844, 21.723], [8.527, 0.873, 17.822], [10.519, 0.475, 15.969], [6.837, -0.024, 12.04], [9.966, 4.989, 18.708], [7.766, 9.938, 13.498], [0.912, 0.097, 13.517], [6.903, 6.551, 16.455], [3.364, 3.362, 19.29], [4.013, 1.765, 16.128], [7.681, 2.541, 11.997], [8.434, 4.186, 13.996], [4.8, 2.346, 10.299], [3.752, 8.951, 15.547], [7.701, 1.163, 10.976], [5.022, 10.296, 11.557], [8.797, 0.828, 13.984], [4.247, 5.41, 13.186], [8.532, 7.221, 16.511], [5.849, 4.06, 13.293], [8.782, 6.133, 17.94], [1.326, 1.15, 17.887], [2.8, 3.061, 16.602], [3.854, 9.792, 12.792], [4.675, 6.469, 14.476], [7.419, 5.03, 11.696], [9.763, 6.548, 15.451], [1.432, 1.73, 16.198], [1.548, 7.721, 14.751], [9.584, 5.43, 13.987], [6.8, 8.998, 14.653], [1.707, 3.692, 13.667], [4.827, 2.674, 13.507]]}, "run_times": ["melt and quench of 2 cells with the learned potential PET-MAD, 64 runs (174 atoms): 3,056 to 6,190 s each on 4 vCPUs (AMD EPYC).", "r²SCAN relaxation, 128 runs (174 atoms): 103 to 1,002 s each on 16 vCPUs (AMD EPYC, Intel Xeon).", "HSE06 single point, 4 runs (174 atoms): 357 to 930 s each on 16 vCPUs (AMD EPYC, Intel Xeon)."]}